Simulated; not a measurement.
{"formula": "C7H3CdNO4", "space_group": "P2_1/c", "property": "one free layer's structure and bands, and the energy to peel it off the crystal", "method": {"name": "r²SCAN+rVV10, with HSE06 for the gap that is marked so", "program": "dft", "known_error": "In our tests its exfoliation energies lay within the wide scatter of measurements for three crystals and 35% under the one measurement for a fourth, the gaps of 11 monolayers were on average a fifth narrower than tunnelling spectra give on a substrate (which itself narrows them), and the ionisation energies of three dichalcogenides were within 0.15 eV of the usual values on a substrate, so that with the narrow gaps their affinities came out 0.4 to 0.6 eV too large, while wide-gap BN's ionisation energy was 1.5 eV too small. Those tests were all without HSE06."}, "notes": ["X lies along the layer's a, and Y along its b.", "Here k is in the reciprocal vectors of the layer's cell.", "The layer's values leave out spin–orbit coupling.", "The shortest contact between the crystal's layers is H–H.", "The layer was relaxed with about 14 Å of vacuum between its images, keeping its symmetry, and wasn't tested for distortions or unstable vibrations. Its cell is converged to about 0.3% by its stress, with any steps made between relaxations in fixed cells.", "The space group and the ground state are the bulk crystal's, as are the sizes of the errors in the later notes, though their warnings about the method hold for the layer too.", "The remaining notes are on the crystal's structure and ground state.", "The gap in r²SCAN+rVV10 is typically 20 to 30% too narrow, by our tests."], "caution": "Some of these results are doubtful; see the notes after them.", "values": {"exfoliation_energy_meV_per_Å2": 14.3, "exfoliation_energy_meV_per_atom": 15, "layer_band_gap_eV": 3.55, "layer_gap_is_direct": null, "layer_least_direct_gap_eV": 3.58, "layer_least_direct_gap_at": "a point near k = (0.28, 0.23)", "layer_band_gap_hse06_eV": 4.71, "layer_ionisation_energy_eV": 5.37, "layer_electron_affinity_eV": 1.82, "layer_magnetic_order": "none", "layer_thickness_between_outermost_nuclei_Å": 10.53, "layer_strain_when_freed_percent": {"least": -1.7, "greatest": 0.9}, "layer_spacing_in_the_crystal_Å": 9.87, "shortest_contact_between_layers_Å": 2.0}, "structure": {"free_layer": {"layer_group_in_its_standard_setting": "p2_1/b11", "cell": {"a": 7.743, "b": 8.616, "gamma": 90.0}, "columns": ["element", "x", "y", "height_Å"], "atoms": [["Cd", 0.1418, 0.5994, -1.356], ["Cd", 0.3582, 0.0994, -1.356], ["Cd", 0.6418, 0.9006, 1.356], ["Cd", 0.8582, 0.4006, 1.356], ["C", 0.6555, 0.3929, -4.407], ["C", 0.8445, 0.8929, -4.407], ["C", 0.6737, 0.8749, -4.024], ["C", 0.8263, 0.3749, -4.024], ["C", 0.5279, 0.3211, -3.655], ["C", 0.972, 0.8211, -3.655], ["C", 0.6344, 0.7873, -2.896], ["C", 0.8656, 0.2873, -2.896], ["C", 0.0513, 0.2617, -2.526], ["C", 0.4487, 0.7617, -2.526], ["C", 0.7294, 0.2225, -2.176], ["C", 0.7706, 0.7225, -2.176], ["C", 0.7437, 0.6425, -0.846], ["C", 0.7563, 0.1425, -0.846], ["C", 0.2437, 0.8575, 0.846], ["C", 0.2563, 0.3575, 0.846], ["C", 0.2294, 0.2775, 2.176], ["C", 0.2706, 0.7775, 2.176], ["C", 0.5513, 0.2383, 2.526], ["C", 0.9487, 0.7383, 2.526], ["C", 0.1344, 0.7127, 2.896], ["C", 0.3656, 0.2127, 2.896], ["C", 0.0279, 0.1789, 3.655], ["C", 0.4721, 0.6789, 3.655], ["C", 0.1737, 0.6251, 4.024], ["C", 0.3263, 0.1251, 4.024], ["C", 0.1555, 0.1071, 4.407], ["C", 0.3445, 0.6071, 4.407], ["O", 0.1516, 0.3762, -2.579], ["O", 0.3484, 0.8762, -2.579], ["O", 0.0963, 0.1247, -2.27], ["O", 0.4037, 0.6247, -2.27], ["O", 0.6523, 0.0324, -0.606], ["O", 0.8477, 0.5324, -0.606], ["O", 0.6293, 0.6914, -0.084], ["O", 0.8707, 0.1914, -0.084], ["O", 0.1293, 0.8086, 0.084], ["O", 0.3707, 0.3086, 0.084], ["O", 0.1523, 0.4676, 0.606], ["O", 0.3477, 0.9676, 0.606], ["O", 0.5963, 0.3753, 2.27], ["O", 0.9037, 0.8753, 2.27], ["O", 0.6516, 0.1238, 2.579], ["O", 0.8484, 0.6238, 2.579], ["N", 0.5649, 0.2366, -2.574], ["N", 0.9351, 0.7366, -2.574], ["N", 0.0649, 0.2634, 2.574], ["N", 0.4351, 0.7634, 2.574], ["H", 0.6204, 0.4625, -5.266], ["H", 0.8796, 0.9625, -5.266], ["H", 0.5695, 0.929, -4.577], ["H", 0.9305, 0.429, -4.577], ["H", 0.1081, 0.8339, -3.881], ["H", 0.3919, 0.3339, -3.881], ["H", 0.6081, 0.6661, 3.881], ["H", 0.8919, 0.1661, 3.881], ["H", 0.0695, 0.571, 4.577], ["H", 0.4305, 0.071, 4.577], ["H", 0.1204, 0.0375, 5.266], ["H", 0.3796, 0.5375, 5.266]], "relaxed_in": "r²SCAN+rVV10"}, "bulk_crystal": {"cell": {"a": 10.737, "b": 7.874, "c": 8.541, "beta": 113.14}, "sites": [["Cd", "4e", 0.1383, 0.1318, 0.4642], ["C", "4e", 0.0831, 0.7398, 0.4016], ["C", "4e", 0.2173, 0.7377, 0.8858], ["C", "4e", 0.2546, 0.0571, 0.869], ["C", "4e", 0.2923, 0.626, 0.3652], ["C", "4e", 0.3642, 0.5429, 0.8476], ["C", "4e", 0.4109, 0.6622, 0.3424], ["C", "4e", 0.4469, 0.6713, 0.831], ["O", "4e", 0.0061, 0.6249, 0.3193], ["O", "4e", 0.059, 0.6524, 0.9967], ["O", "4e", 0.2271, 0.107, 0.9912], ["O", "4e", 0.2618, 0.1516, 0.7537], ["N", "4e", 0.2555, 0.576, 0.8814], ["H", "4e", 0.3838, 0.0903, 0.3351], ["H", "4e", 0.4748, 0.5594, 0.334], ["H", "4e", 0.461, 0.1433, 0.6876]], "relaxed_in": "r²SCAN+rVV10", "starting_structure": "a measured one from the Crystallography Open Database"}}, "ground_state": {"method": "r²SCAN+rVV10", "program": "dft", "energy_above_hull_meV_per_atom": 211, "magnetic_order": "none"}, "notes_on_the_results": {"notes": ["The layer's gap comes out indirect, with its valence top at a point near k = (0.33, 0.17) and its conduction bottom at a point 0.5 of the way from Γ to Y, but by under 0.1 eV, too little for the method to settle.", "In HSE06, by the DFT code, at the same positions and without spin–orbit coupling, the layer's gap is 4.71 eV, direct or nearly so. The crystal's gap in HSE06 is 4.49 eV."]}, "run_times": {"this_property": ["r²SCAN+rVV10 single point, 7 runs (64 atoms): from 9 s to 18 s (both of those: 9 k-points, cell with vacuum) on 16 vCPUs (AMD EPYC), summing to 92 s.", "r²SCAN+rVV10 relaxation in a fixed cell, 6 runs (64 atoms): from 28 s (9 k-points, cell with vacuum, 6 steps) to 45 s (9 k-points, cell with vacuum, 12 steps) on 16 vCPUs (AMD EPYC), summing to 3.6 min.", "r²SCAN+rVV10 single point with band energies, 3 runs (64 atoms, 9 k-points, cell with vacuum): from 31 s (bands at 17 k-points) to 63 s (bands at 41 k-points) on 16 vCPUs (AMD EPYC), summing to 2.3 min.", "HSE06 single point with band energies, 2 runs (64 atoms): 36 s (12 k-points, bands at 4 k-points) and 69 s (4 k-points, bands at 3 k-points, cell with vacuum) on 32 vCPUs (AMD EPYC).", "Together these used 2.9 vCPU-hours."]}}